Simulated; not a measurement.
{"formula": "Nb4Mn5Al", "space_group": "P4/mmm", "property": "magnetic moments under pressure", "method": {"name": "r²SCAN, from cells of slightly less and more volume with the shape and atoms relaxed, at 0 K", "program": "dft", "known_error": "In our tests of r²SCAN on three strongly magnetic metals, the net moment's fall with pressure was within 12% of the measured one in two of them, but three times too small in YFe₂, and in 29 crystals whose d ln m/d ln V was 1 or more, another meta-GGA found no magnetic order in half, and typically differed by a factor of two in the rest."}, "notes": ["The remaining notes are on the crystal's structure and ground state.", "r²SCAN can give a metal moments that are too large, or that the real one lacks, and can choose the wrong order.", "r²SCAN's large moments on Mn made several metals' volumes over 5% too large in our tests."], "caution": "The crystal's structure or ground state is in some doubt; see the notes after the results.", "values": {"log_moment_slope_with_log_volume": 1.01, "hydrostatic_bulk_modulus_GPa": 170}, "structure": {"cell": {"a": 3.056, "c": 15.652}, "sites": [["Nb", "2g", 0, 0, 0.0973], ["Nb", "2g", 0, 0, 0.2918], ["Mn", "1c", 0.5, 0.5, 0], ["Mn", "2h", 0.5, 0.5, 0.1955], ["Mn", "2h", 0.5, 0.5, 0.4012], ["Al", "1b", 0, 0, 0.5]], "relaxed_in": "r²SCAN", "starting_structure": "a calculated one from the Alexandria database"}, "ground_state": {"method": "r²SCAN", "program": "dft", "energy_above_hull_meV_per_atom": 104, "magnetic_order": "ferromagnetic", "kind_of_order_is_decided_in_this_method": false}, "notes_on_the_results": {"notes": ["With 2% less and more volume (steps of 0.02 in ln V), and the shape and atoms relaxed, in the same magnetic order, the pressure changes by +3.55 and −3.25 GPa, which is a bulk modulus of 170 GPa. Each 1% of volume changes a by 0.29% and c by 0.43%.", "The integral of the spin density's size, which is 0.86 μB per atom, changes by −2.01% when squeezed and by +2.04% when stretched, so d ln m/d ln V is 1.01. The net moment changes by −0.075 and +0.062 μB per formula unit.", "The remaining notes are on the crystal's structure and ground state.", "The magnetic order is undecided, since the lowest states are too close to rank with confidence."]}, "run_times": {"this_property": ["r²SCAN relaxation in a fixed cell, 5 runs (10 atoms, 576 k-points, spin-polarised): from 32 s (2 steps) to 64 s (4 steps) on 16 vCPUs (Intel Xeon), summing to 3.7 min."]}}